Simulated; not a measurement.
{"reaction": "[Cu(H₂O)₆]²⁺ + C₂H₆O₂ ⇌ [Cu(C₂H₆O₂)(H₂O)₅]²⁺ + H₂O", "what": "Binding of C₂H₆O₂, to give Cu(II) with 1 × ethylene glycol, at a net charge of +2", "ligand": {"name": "ethylene glycol", "as_a_neutral_molecule": "C₂H₆O₂", "SMILES_without_its_movable_protons,_and_with_its_donors_numbered": "[O-:1]CC[O-:2]"}, "about": "An equilibrium in water at 25 °C and infinite dilution, of the sort that decides what wet etches, cleans and polishes dissolve and keep in solution. A complex here has one central atom, and is given in its lowest form found, with whatever number of bound waters that has. Ions and ligands are crossed to fill series, so many of these species would really precipitate, polymerise or react further, or form too slowly to be seen, and none of that is considered.", "series": ["Binding of C₂H₆O₂, to give M(II) with 1 × ethylene glycol, at a net charge of +2", "Binding of L, with a charge of 0, to give Cu(II) with 1 × L, at a net charge of +2", "Binding of C₂H₆O₂, to give Cu(II) with n × ethylene glycol, at a net charge of +2"], "method": {"solvent": "There are two models of the water, both inside a continuum. The fuller one gives each solute 12 explicit outer waters, beyond any that are bound to its centre. The other has no outer waters. The continuum has no hydrogen bonds, and hydrates small or highly charged ions too weakly, so without outer waters a reaction that neutralises charge is often too favourable by many powers of ten.", "structures": "The learned potential OrbMol-v2, with a cheap continuum and corrections from DFT, searched the number of bound waters, the donors, the protons' places, the shape and the conformation. The lowest forms were then relaxed in B3LYP-D4 by PySCF, in C-PCM water with SMD's radii, with def2-SVP on H to F, def2-TZVP on heavier atoms (less the main groups' f functions), and diffuse functions on N, chalcogens and halogens. They were ranked by their free energy in ωB97M-V, the main method, less 8 kJ/mol for each bound water, which is our estimate of its gain from outer waters. The lowest was given outer waters, as were any close second and any likely form with one or two more bound waters, which may last only among outer ones. The lowest of those was then taken, by that method and the potential's vibrations, or by DFT's own where those were in doubt. It's used in every method. The model with no outer waters uses the form from which that cluster was begun, which needn't be its own lowest. Except under its clusters, a species is described below as it is with no outer waters.", "outer_waters": "The learned potential searched about 250 arrangements of the outer waters on that form, and B3LYP-D4 relaxed the whole of the likeliest cluster in which the solute keeps its protons and ligands. Its vibrations are from one-sided differences of DFT's forces, less the potential's estimate of their anharmonic error. A solute X has the chemical potential of X(H₂O)₁₂, less that of (H₂O)₁₂ at a twelfth of the liquid's concentration. One minimum so stands for the liquid's many arrangements. Bound waters may come off as it relaxes, which leaves more than 12 outer ones, and those further ones are subtracted at water's own chemical potential. The solute's conformation isn't searched again among the waters, so it may keep an inner hydrogen bond that they would really open. A free ligand, or an ion with only water's ligands, usually has the mean of two or three independent searches. Any CCSD(T) value with outer waters is ωB97M-V's, plus what CCSD(T) changes in the reaction without them, in which each proton is for this counted as H₃O⁺ less H₂O. There is none if a species has another form among the waters.", "free_energies": "All methods share the terms for nuclear motion: a rigid rotor with B3LYP-D4's unscaled harmonic vibrations, from differences of its forces, with Grimme's free-rotor entropy for modes under about 100 cm⁻¹. Small imaginary wavenumbers, which waters' nearly free turns often give, count as real. The terms include the spin's multiplicity and the symmetry number, which for a complex and its clusters is that of its donors on the nearest ideal polyhedron, halved if it's chiral and its ligand isn't. A linear complex has the whole molecule's, if that is larger. Other forms, conformers and orbital degeneracy aren't counted. Solutes are at 1 mol/L, and water is the pure liquid.", "energies": "Final energies are single points by PySCF, in the def2-TZVPD basis with density fitting, in SMD's continuum of water at 25 °C, with SMD18's radii for Br and I and at least 2 Å for each metal. Elements past Kr have def2's scalar-relativistic core potentials, and there is no other relativity, no spin–orbit coupling and no counterpoise correction. The second continuum is C-PCM, with 1.2 times the van der Waals radii (1.32 Å for H, and at least 2.4 Å for metals) and no surface tensions. The values in a vacuum are on the same structures. There most ions with two or more negative charges don't bind their last electrons, which only the basis holds in. Open shells are unrestricted. Several fillings of the centre's open shell were tried where its levels lie close.", "water": "With outer waters, a water molecule's chemical potential is the step from (H₂O)₁₂ to (H₂O)₁₃, by the means of about 16 searches of each. Without them, it's that of one molecule in the continuum, at 55.34 mol/L.", "properties": "Charges, spins and Wiberg's bond orders are of ωB97M-V's orbitals in SMD, in intrinsic atomic orbitals that are built on the free atoms' Hartree–Fock orbitals. The frontier levels are that calculation's too, where the lowest empty one is often a diffuse state, and the dipole is about the centre of mass.", "tests": "Of 464 species that were searched again with twice the starts, 13 came out over 14 kJ/mol lower with outer waters, which is 2.5 powers of ten in a constant, and 13 as much higher. The largest fall was 25 kJ/mol. Of 925 searches of outer waters on ions that had several, 1 ended over 25 kJ/mol above their middle one, or the lower of two. Such a stray is left out, but wouldn't be noticed in a complex with a ligand, which nearly always has only one. In 189 reactions with no outer waters, ωB97M-V/def2-QZVPPD was 2.9 kJ/mol from the main method on average (4.2% of their free energies' mean size). In 189 reactions with no outer waters, ωB97M-V by Psi4 was 0.9 kJ/mol from the main method on average (1.3% of their free energies' mean size).", "runs": "The runs below include those on rival forms, whose warnings needn't apply to the forms that are used."}, "doubts": ["Some of these results are doubtful; see the notes after them."], "results": [{"model": "with 12 outer waters", "equation": "[Cu(H₂O)₆]²⁺ + C₂H₆O₂ ⇌ [Cu(C₂H₆O₂)(H₂O)₅]²⁺ + H₂O", "known_error": "Against 553 binding constants that were measured, or follow from measured constants, ωB97M-V's values with 12 outer waters were 2.5 powers of ten off on average (50% of their mean size), with a mean error of +1.8. The other methods' average misses were: PBE0-D3(BJ) 3.3, r²SCAN-D4 2.9, CCSD(T) 2.5 (on 131). Between like-charged cases that differ only in the ion or the ligand, the 2741 changes were off by 67% of their measured mean size, and 92% of the 1754 of a power of ten or more had the right sign. Within one oxidation state, the 2708 changes were off by 67% of their measured mean size, and 92% of the 1736 of a power of ten or more had the right sign. The check of ωB97M-V, whose marks were 2 powers of ten, 50% and 85%, was missed. For the 172 with a ligand that we class, like this one, as binding by two donors, the mean error was +2.3, with a standard deviation of 1.8. For the 78 with this case's charges, the mean error was +2.4, with a standard deviation of 1.8. For the 59 with this ion, the mean error was +2.8, with a standard deviation of 2.0. Too few have this ligand to give an error for those.", "scatter": "Independent searches of one solute's outer waters scatter by about 6 kJ/mol, which here is a standard deviation of about 1.3 in the value.", "log₁₀ K of binding": {"ωB97M-V": -0.6, "PBE0-D3(BJ)": 0.0, "r²SCAN-D4": -0.8}, "agreement": "The 3 methods agree in sign, and span 0.8. They share the structures and the model of the water, whose errors aren't in that spread."}, {"model": "with no outer waters", "equation": "[Cu(H₂O)₆]²⁺ + C₂H₆O₂ ⇌ [Cu(C₂H₆O₂)(H₂O)₅]²⁺ + H₂O", "known_error": "Against 553 binding constants that were measured, or follow from measured constants, ωB97M-V's values with no outer waters were 9.3 powers of ten off on average (185% of their mean size), with a mean error of +9.3. The other methods' average misses were: PBE0-D3(BJ) 10.0, r²SCAN-D4 10.1, LC-ωPBE-D3(BJ) 10.4, CCSD(T) 9.1 (on 188). Between like-charged cases that differ only in the ion or the ligand, the 2741 changes were off by 121% of their measured mean size, and 93% of the 1754 of a power of ten or more had the right sign. Within one oxidation state, the 2708 changes were off by 120% of their measured mean size, and 93% of the 1736 of a power of ten or more had the right sign. The check of ωB97M-V, whose marks were 2 powers of ten, 50% and 85%, was missed. For the 172 with a ligand that we class, like this one, as binding by two donors, the mean error was +9.8, with a standard deviation of 4.6. For the 78 with this case's charges, the mean error was +4.3, with a standard deviation of 3.5. For the 59 with this ion, the mean error was +9.6, with a standard deviation of 5.4. Too few have this ligand to give an error for those.", "log₁₀ K of binding": {"ωB97M-V": 0.2, "PBE0-D3(BJ)": 0.5, "r²SCAN-D4": 0.8, "LC-ωPBE-D3(BJ)": 0.3}, "agreement": "The 4 methods agree in sign, and span 0.6. They share the structures and the model of the water, whose errors aren't in that spread.", "in_another_continuum": {"ωB97M-V in C-PCM": 0.7}}], "free_energy's_parts_kJ_per_mol": {"ωB97M-V energy in a vacuum": -113.7, "ωB97M-V SMD solvation": 82.4, "B3LYP-D4 nuclear motion, with spin and symmetry": 30.3, "total with no outer waters": -0.9, "ωB97M-V change to the model with outer waters": 4.5, "total with 12 outer waters": 3.5}, "second_search": {"about": "The species were searched again, with twice the starts and other random numbers, and their outer waters once more. The record's other values are the first search's.", "equation": "[Cu(H₂O)₆]²⁺ + C₂H₆O₂ ⇌ [Cu(C₂H₆O₂)(H₂O)₅]²⁺ + H₂O", "ωB97M-V's log₁₀ K of binding": {"with 12 outer waters": 0.4, "with no outer waters": -0.1}, "ωB97M-V_free_energy_above_the_first_search's_form_with_no_outer_waters_kJ_per_mol": {"[Cu(H₂O)₆]²⁺": 0.4, "C₂H₆O₂": 0.0, "[Cu(C₂H₆O₂)(H₂O)₅]²⁺": 1.8}}, "species": [{"species": "[Cu(H₂O)₆]²⁺", "spin": "doublet", "spins_tried": ["doublet"], "ωB97M-V_⟨S²⟩": 0.751, "coordination_number": 6, "shape": "octahedral", "bonds_to_the_centre": [{"donor": "H₂O", "B3LYP-D4_lengths_Å": [2.022, 2.025, 2.027, 2.028, 2.302, 2.309], "ωB97M-V_bond_orders": [0.18, 0.18, 0.18, 0.18, 0.07, 0.07]}], "ωB97M-V_charges_e": {"Cu": 1.49, "H₂O, on average": 0.09}, "ωB97M-V_spin_on_the_centre": 0.81, "most_positive_proton": {"on": "O", "ωB97M-V_charge_e": 0.442, "B3LYP-D4_bond_length_Å": 0.973}, "ωB97M-V_levels_eV": {"highest filled": -11.1, "lowest empty": -1.126}, "ωB97M-V_dipole_D": 3.8, "ωB97M-V_SMD_solvation_energy_kJ_per_mol": -919.8, "B3LYP-D4_zero_point_energy_kJ_per_mol": 385.2, "B3LYP-D4_symmetric_stretch_of_the_bonds_to_the_centre_cm⁻¹": 373, "symmetry_number": 24, "searched": {"relaxations by the learned potential": 264, "constitutions ranked by DFT": 8, "forms that DFT began to relax": 6}, "other_forms": [{"form": "[Cu(H₂O)₅]²⁺", "spin": "doublet", "shape": "square pyramidal", "donors": {"H₂O": 5}, "free_energy_above_it_with_no_outer_waters_kJ_per_mol": {"ωB97M-V": 5.5, "PBE0-D3(BJ)": 2.9, "r²SCAN-D4": 5.8, "LC-ωPBE-D3(BJ)": -0.2}}, {"form": "[Cu(H₂O)₄]²⁺", "spin": "doublet", "shape": "square planar", "donors": {"H₂O": 4}, "free_energy_above_it_with_no_outer_waters_kJ_per_mol": {"ωB97M-V": 33.1, "PBE0-D3(BJ)": 29.0, "r²SCAN-D4": 35.6, "LC-ωPBE-D3(BJ)": 23.6}}], "its_clusters_with_outer_waters": [{"hydrogen_bonds_given_to_the_outer_waters": 12, "hydrogen_bonds_taken_from_them": 5, "ωB97M-V_charge_on_them_e": 0.58, "B3LYP-D4_bonds_to_the_centre_Å": {"H₂O": [2.018, 2.023, 2.03, 2.035, 2.403, 2.435]}, "ωB97M-V_chemical_potential_less_that_with_no_outer_waters_kJ_per_mol": -25.5}, {"hydrogen_bonds_given_to_the_outer_waters": 12, "hydrogen_bonds_taken_from_them": 4, "ωB97M-V_charge_on_them_e": 0.6, "B3LYP-D4_bonds_to_the_centre_Å": {"H₂O": [1.963, 1.994, 2.066, 2.082, 2.33, 2.508]}, "ωB97M-V_chemical_potential_less_that_with_no_outer_waters_kJ_per_mol": -27.8}, {"hydrogen_bonds_given_to_the_outer_waters": 12, "hydrogen_bonds_taken_from_them": 4, "ωB97M-V_charge_on_them_e": 0.62, "B3LYP-D4_bonds_to_the_centre_Å": {"H₂O": [2.004, 2.019, 2.022, 2.033, 2.425, 2.428]}, "ωB97M-V_chemical_potential_less_that_with_no_outer_waters_kJ_per_mol": -25.9}]}, {"species": "C₂H₆O₂", "spin": "singlet", "the_ligands'_movable_protons_are_on": {"alcohol O": 2}, "most_positive_proton": {"on": "O", "ωB97M-V_charge_e": 0.4, "B3LYP-D4_bond_length_Å": 0.97}, "ωB97M-V_most_negative_donor's_charge_e": -0.66, "ωB97M-V_levels_eV": {"highest filled": -10.149, "lowest empty": 1.141}, "ωB97M-V_dipole_D": 3.26, "ωB97M-V_SMD_solvation_energy_kJ_per_mol": -40.4, "B3LYP-D4_zero_point_energy_kJ_per_mol": 222.2, "symmetry_number": 1, "searched": {"relaxations by the learned potential": 132, "constitutions ranked by DFT": 1, "forms that DFT began to relax": 4}, "its_clusters_with_outer_waters": [{"hydrogen_bonds_given_to_the_outer_waters": 2, "hydrogen_bonds_taken_from_them": 3, "ωB97M-V_charge_on_them_e": -0.06, "ωB97M-V_chemical_potential_less_that_with_no_outer_waters_kJ_per_mol": 10.6}, {"hydrogen_bonds_given_to_the_outer_waters": 2, "hydrogen_bonds_taken_from_them": 3, "ωB97M-V_charge_on_them_e": -0.03, "ωB97M-V_chemical_potential_less_that_with_no_outer_waters_kJ_per_mol": 19.2}, {"hydrogen_bonds_given_to_the_outer_waters": 2, "hydrogen_bonds_taken_from_them": 3, "ωB97M-V_charge_on_them_e": -0.04, "ωB97M-V_chemical_potential_less_that_with_no_outer_waters_kJ_per_mol": 11.1}]}, {"species": "[Cu(C₂H₆O₂)(H₂O)₅]²⁺", "spin": "doublet", "spins_tried": ["doublet"], "ωB97M-V_⟨S²⟩": 0.751, "coordination_number": 6, "shape": "octahedral", "opposite_each_other": ["H₂O and H₂O", "H₂O and H₂O", "H₂O and alcohol OH of C₂H₆O₂"], "bonds_to_the_centre": [{"donor": "alcohol OH of C₂H₆O₂", "B3LYP-D4_lengths_Å": [2.354], "ωB97M-V_bond_orders": [0.07]}, {"donor": "H₂O", "B3LYP-D4_lengths_Å": [2.019, 2.025, 2.025, 2.028, 2.296], "ωB97M-V_bond_orders": [0.19, 0.18, 0.19, 0.17, 0.07]}], "ωB97M-V_charges_e": {"Cu": 1.47, "C₂H₆O₂": 0.18, "H₂O, on average": 0.07}, "ωB97M-V_spin_on_the_centre": 0.8, "the_ligands'_movable_protons_are_on": {"alcohol O, bound to the centre": 1, "alcohol O": 1}, "most_positive_proton": {"on": "O", "ωB97M-V_charge_e": 0.442, "B3LYP-D4_bond_length_Å": 0.973}, "ωB97M-V_levels_eV": {"highest filled": -10.742, "lowest empty": -1.034}, "ωB97M-V_dipole_D": 2.62, "ωB97M-V_SMD_solvation_energy_kJ_per_mol": -847.0, "B3LYP-D4_zero_point_energy_kJ_per_mol": 556.4, "symmetry_number": 4, "searched": {"relaxations by the learned potential": 176, "constitutions ranked by DFT": 7, "forms that DFT began to relax": 9}, "other_forms": [{"form": "[Cu(C₂H₆O₂)(H₂O)₄]²⁺", "spin": "doublet", "shape": "square pyramidal", "donors": {"alcohol OH of C₂H₆O₂": 1, "H₂O": 4}, "the_ligands'_movable_protons_are_on": {"alcohol O, bound to the centre": 1, "alcohol O": 1}, "free_energy_above_it_with_no_outer_waters_kJ_per_mol": {"ωB97M-V": 12.9, "PBE0-D3(BJ)": 10.2, "r²SCAN-D4": 13.1, "LC-ωPBE-D3(BJ)": 6.9}}], "B3LYP-D4_harmonic_wavenumbers_cm⁻¹": "12i 58 67 71 85 104 108 116 133 142 145 162 167 176 178 209 222 225 264 304 341 355 366 373 388 393 406 424 434 504 521 534 652 660 670 693 851 864 879 940 1038 1058 1086 1196 1214 1301 1363 1391 1440 1448 1458 1575 1577 1578 1601 1608 3040 3058 3106 3128 3320 3431 3732 3734 3763 3769 3776 3782 3789 3805 3808 3841", "B3LYP-D4_atoms_Å": "Cu 0.000 0.000 0.000; O -1.651 0.626 -1.556; C -2.773 -0.179 -1.938; C -3.829 -0.292 -0.858; O -3.273 -0.923 0.312; H -2.367 -1.170 -2.183; H -3.246 0.236 -2.843; H -4.664 -0.897 -1.245; H -4.212 0.706 -0.586; O -0.732 -1.887 0.080; O 0.741 1.888 -0.027; O -1.311 0.566 1.428; O 1.221 -0.444 -1.553; O 1.665 -0.606 1.460; H -1.938 1.544 -1.431; H -3.987 -1.236 0.889; H -0.538 -2.400 -0.722; H -1.716 -1.827 0.137; H 0.104 2.554 0.281; H 1.024 2.181 -0.910; H -1.063 0.250 2.313; H -2.162 0.108 1.200; H 0.730 -0.585 -2.380; H 1.750 -1.250 -1.420; H 1.998 0.122 2.007; H 1.404 -1.294 2.092", "its_clusters_with_outer_waters": [{"hydrogen_bonds_given_to_the_outer_waters": 10, "hydrogen_bonds_taken_from_them": 4, "ωB97M-V_charge_on_them_e": 0.52, "B3LYP-D4_bonds_to_the_centre_Å": {"alcohol OH of C₂H₆O₂": [2.383], "H₂O": [2.005, 2.023, 2.027, 2.028, 2.464]}, "ωB97M-V_chemical_potential_less_that_with_no_outer_waters_kJ_per_mol": -17.3}], "the_first_cluster's_B3LYP-D4_atoms_Å": "Cu 0.000 0.000 0.000; O -1.654 1.102 -1.316; C -2.903 0.574 -1.751; C -3.885 0.332 -0.622; O -3.356 -0.616 0.311; H -2.681 -0.372 -2.268; H -3.376 1.256 -2.478; H -4.826 -0.049 -1.052; H -4.104 1.281 -0.101; O -0.932 -1.769 -0.331; O 0.755 1.849 0.325; O -1.169 0.094 1.626; O 1.174 -0.256 -1.634; O 1.706 -0.978 1.484; H -1.781 1.962 -0.853; H -4.089 -0.993 0.860; H -0.815 -2.060 -1.270; H -1.894 -1.595 -0.198; H -0.015 2.494 0.347; H 1.320 2.132 -0.445; H -1.044 0.786 2.334; H -2.113 0.028 1.332; H 0.711 -0.853 -2.274; H 1.984 -0.772 -1.364; H 1.981 -0.200 2.016; H 1.174 -1.531 2.094; O 3.098 -1.825 -0.639; H 2.743 -1.612 0.262; H 4.043 -1.611 -0.625; O -1.417 3.350 0.222; H -1.327 4.259 -0.150; H -1.842 3.439 1.112; O -1.161 5.868 -0.865; H -0.287 6.258 -0.705; H -1.243 5.848 -1.832; O -0.102 -2.315 -2.828; H -0.539 -2.511 -3.669; H 0.622 -2.986 -2.702; O 2.016 -3.862 -2.183; H 2.451 -3.222 -1.572; H 1.801 -4.632 -1.634; O 1.986 1.520 2.722; H 1.663 1.820 1.839; H 2.769 2.053 2.924; O -2.418 3.482 2.757; H -3.301 3.097 2.857; H -1.806 2.840 3.189; O 2.230 2.304 -1.874; H 1.916 1.416 -2.145; H 1.825 2.922 -2.501; O -5.382 -1.631 1.789; H -5.363 -1.329 2.711; H -5.357 -2.599 1.849; O -0.598 1.658 3.705; H 0.366 1.723 3.514; H -0.683 0.961 4.401; O -0.301 -2.040 3.148; H -0.717 -2.904 3.004; H -0.781 -1.408 2.565; O -0.707 -0.491 5.417; H -0.601 -1.163 4.703; H -1.571 -0.679 5.816"}], "notes_on_the_results": {"doubts": ["[Cu(C₂H₆O₂)(H₂O)₅]²⁺: Other clusters with outer waters were dropped as DFT relaxed them (in 2 attempts, a ligand came off the centre), so any that lasted may be untypical."]}, "run_times": ["a search by a learned potential (OrbMol-v2, with a cheap continuum), with single points by B3LYP-D4 in C-PCM water in PySCF, 3 runs (3 to 19 atoms): 18 to 197 s each on 8 vCPUs (AMD EPYC).", "relaxation of the likeliest forms by B3LYP-D4 in C-PCM water, in PySCF, 4 runs (13 to 23 atoms): 222 to 808 s each on 8 vCPUs (AMD EPYC, Intel Xeon).", "a search by a learned potential (OrbMol-v2, with a cheap continuum), with single points and forces by B3LYP-D4 in C-PCM water in PySCF, 2 runs (19 to 26 atoms): 230 to 461 s each on 8 vCPUs (AMD EPYC).", "relaxation of the likeliest forms by B3LYP-D4 in C-PCM water, in PySCF, 3 runs (3 to 10 atoms): 17 to 81 s each on 4 vCPUs (AMD EPYC, Intel Xeon).", "vibrations by B3LYP-D4 in C-PCM water, in PySCF, 3 runs (3 to 10 atoms): 5 to 59 s each on 4 vCPUs (AMD EPYC).", "def2-TZVPD single points in PySCF, in four functionals in SMD water, and in ωB97M-V also in C-PCM and a vacuum, 25 runs (3 to 26 atoms): 11 to 1,559 s each on 4 vCPUs (AMD EPYC, Intel Xeon).", "vibrations by B3LYP-D4 in C-PCM water, in PySCF, 12 runs (13 to 26 atoms): 98 to 969 s each on 16 vCPUs (AMD EPYC, Intel Xeon).", "a search of outer waters by a learned potential (OrbMol-v2, with a cheap continuum), 10 runs (46 to 62 atoms): 451 to 1,164 s each on 32 vCPUs (AMD EPYC, Intel Xeon).", "relaxation with outer waters by B3LYP-D4 in C-PCM water, in PySCF, 8 runs (46 to 55 atoms): 362 to 1,263 s each on 16 vCPUs (AMD EPYC, Intel Xeon).", "vibrations with outer waters by B3LYP-D4 in C-PCM water, in PySCF, 26 runs (46 to 62 atoms): 1,143 to 2,454 s each on 32 vCPUs (AMD EPYC, Intel Xeon).", "def2-TZVPD single points in PySCF, in three functionals in SMD water, 8 runs (46 to 55 atoms): 429 to 1,498 s each on 16 vCPUs (AMD EPYC, Intel Xeon).", "relaxation of the likeliest forms by B3LYP-D4 in C-PCM water, in PySCF, 2 runs (26 atoms): 810 to 941 s each on 16 vCPUs (AMD EPYC, Intel Xeon).", "relaxation with outer waters by B3LYP-D4 in C-PCM water, in PySCF, 2 runs (62 atoms): 1,179 to 1,195 s each on 32 vCPUs (AMD EPYC).", "def2-TZVPD single points in PySCF, in three functionals in SMD water, 2 runs (62 atoms): 1,037 to 1,475 s each on 32 vCPUs (AMD EPYC, Intel Xeon).", "a search by a learned potential (OrbMol-v2, with a cheap continuum), with single points by B3LYP-D4 in C-PCM water in PySCF (19 atoms): 133 s on 16 vCPUs (AMD EPYC).", "a search by a learned potential (OrbMol-v2, with a cheap continuum), with single points and forces by B3LYP-D4 in C-PCM water in PySCF, 3 runs (10 to 26 atoms): 51 to 472 s each on 16 vCPUs (AMD EPYC, Intel Xeon)."]}